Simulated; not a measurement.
{"formula": "Cu6AlSn", "space_group": "Pmm2", "property": "plasma frequency and Fermi velocity", "method": {"name": "r²SCAN", "program": "The DFT code and BoltzTraP2 26.3.1", "known_error": "In our tests on 28 metals, its plasma frequencies missed the measured ones by 13% in the median and were mostly too high, most of all in the magnets Fe and FeSn, at 1.7 and 2.6 times the measured."}, "notes": ["BoltzTraP2 interpolated the bands from 2178 irreducible k-points. The sums over the Fermi surface are at 300 K, without spin–orbit coupling. The plasma frequency is Drude's, unscreened. All electrons are taken to have one mean free path λ, which isn't calculated. Correlations that make electrons heavier are left out.", "The remaining notes are on the crystal's structure and ground state.", "r²SCAN puts grey tin, the reference for Sn, about 0.1 eV per atom too far below white tin, the metal (against the real difference in Mehl et al., arXiv:2010.07168). So a metal's formation energy can be about 0.1 eV too high for each Sn atom, as our fit to measured intermetallics also finds, with a wide scatter. That changes its energy above the hull only where elemental Sn is a competing phase."], "values": {"plasma_frequency_eV": 7.79, "rms_fermi_velocity_1e5_m_per_s": 10.3, "resistivity_times_mean_free_path_1e-16_ohm_m2": 8.64, "lowest_plasma_frequency_eV": 7.38, "highest_plasma_frequency_eV": 8.34, "resistivity_times_mean_free_path_along_best_axis_1e-16_ohm_m2": 7.92, "resistivity_times_mean_free_path_along_worst_axis_1e-16_ohm_m2": 9.34}, "structure": {"cell": {"a": 4.238, "b": 5.376, "c": 4.583}, "sites": [["Cu", "1a", 0, 0, 0], ["Cu", "1d", 0.5, 0.5, 0.3604], ["Cu", "2g", 0, 0.2646, 0.5353], ["Cu", "2h", 0.5, 0.2644, 0.8613], ["Al", "1b", 0, 0.5, 1.0284], ["Sn", "1c", 0.5, 0, 0.3632]], "relaxed_in": "r²SCAN", "starting_structure": "a guess, made by putting other elements into a known structure and scaling its cell"}, "ground_state": {"method": "r²SCAN", "program": "dft", "energy_above_hull_meV_per_atom": 35, "magnetic_order": "none"}, "notes_on_the_results": {"notes": ["The plasma frequency is 8.34 eV along a, 7.63 along b and 7.38 along c, with a root mean square of 7.79. On their own k-mesh, these sums have 0.28 states per eV and atom at the Fermi level.", "The resistivity times λ is 7.92 × 10⁻¹⁶ Ω m² along a, 8.79 along b and 9.34 along c, with a harmonic mean of 8.64."]}, "run_times": {"this_property": ["r²SCAN single point with band energies (8 atoms, 420 k-points, bands at 128 k-points): 28 s on 4 vCPUs (AMD EPYC).", "r²SCAN single point with band energies, 7 runs (8 atoms, 420 k-points): from 16 s (bands at 320 k-points) to 26 s (bands at 1,089 k-points) on 16 vCPUs (AMD EPYC), summing to 2.3 min.", "BoltzTraP2, band interpolation and Boltzmann transport, 4 runs (8 atoms, 5 bands): from 9 s (128 irreducible k-points) to 38 s (2,178 irreducible k-points) on 4 vCPUs (AMD EPYC), summing to 70 s.", "Together these used 44 vCPU-minutes."]}}